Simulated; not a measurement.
{"formula": "Ca3BiP", "space_group": "C2/c", "property": "refractive index and optical absorption", "method": {"name": "r²SCAN+rVV10 by independent particles, moved to HSE06's gap, without excitons, local fields, phonons or spin–orbit coupling", "program": "dft", "known_error": "In our tests on 54 crystals with direct gaps over 1.2 eV, it missed the refractive index measured below the gap by 3% on average, while Abbe numbers were about a quarter too high, and absorption near the edge was often only half the measured."}, "notes": ["If p, d or f levels of Bi form a band edge, spin–orbit coupling mixes them, which can shrink the spread between polarisations.", "The onsets share the error of HSE06's gap. In our tests on 56 compounds of Tl, Pb or Bi, HSE06 without spin–orbit coupling missed the measured gap by 0.5 eV on average, and was usually too wide.", "The remaining notes are on the crystal's structure and ground state.", "Without spin–orbit coupling, the gap in r²SCAN+rVV10 of a compound of Pb, Bi or Po can be far wider than the real one, as it is in PbTe and Bi₂Te₃.", "With spin–orbit coupling a gap in r²SCAN+rVV10 is usually too narrow, so it needn't be nearer the real one than the gap without."], "caution": "Some of these results are doubtful; see the notes after them.", "values": {"refractive_index_at_long_wavelengths": 3.02, "electronic_permittivity": 9.1, "refractive_index_at_589_nm": 3.84, "refractive_index_at_589_nm_by_polarisation": {"along b": 3.82, "at 28° from c": 3.83, "at 47° from a": 3.88}, "birefringence_at_long_wavelengths": 0.066, "birefringence_at_589_nm": 0.06, "abbe_number": null, "onset_of_direct_absorption_at_1_per_μm_eV": 1.5, "onset_above_band_gap_eV": 0.09, "onset_of_direct_absorption_at_10_per_μm_eV": 2.02, "direct_absorption_at_589_nm_per_μm": 11, "efficiency_of_an_ideal_solar_cell_0.5_μm_thick_by_direct_absorption_percent": 30.0}, "structure": {"cell": {"a": 13.306, "b": 7.585, "c": 13.103, "beta": 109.11}, "sites": [["Ca", "8f", 0.0771, 0.2338, 0.0764], ["Ca", "8f", 0.1493, 0.4703, 0.8309], ["Ca", "8f", 0.1596, 0.0326, 0.3642], ["Bi", "8f", 0.1328, 0.2096, 0.6295], ["P", "4c", 0.25, 0.25, 0], ["P", "4e", 0, 0.2682, 0.25]], "relaxed_in": "r²SCAN+rVV10", "starting_structure": "a calculated one from the Alexandria database"}, "ground_state": {"method": "r²SCAN+rVV10", "program": "dft", "energy_above_hull_meV_per_atom": 23, "magnetic_order": "none"}, "notes_on_the_results": {"notes": ["Every transition is moved up by 0.06 eV, which makes the least direct gap 1.42 eV, as in HSE06. That is also its band gap.", "The transition across r²SCAN+rVV10's least direct gap, at Γ, is allowed: its Kane energy 2|p|²/m is 4.32 eV, as a mean over polarisations. That is summed over the 2 transitions within about 0.03 eV of the lowest. Another strong transition lies only 0.09 eV higher, and isn't counted.", "Some polarisation reaches 1 per μm at 1.44 eV, and at 1.74 eV all of them do, a spread of 0.30 eV. The first polarisation lies along b and the last at 35° from c, 90° apart.", "Up to 8 eV, the mean ε₂, smoothed by 0.1 eV, has a peak of 18 at 3.0 eV.", "Light of 589 nm lies above the direct gap, so the index there is the real part of a complex one, which we haven't tested and which can change fast with the wavelength. The mean index rises by 0.5481 from 656 to 486 nm, for an Abbe number of 5.2, which doesn't count, since the crystal absorbs at or near those wavelengths.", "Sunlight (AM1.5G) offers 32.1 mA/cm² above the band gap of 1.42 eV, of which a film 500 nm thick on a mirror, with no reflection at its front, absorbs 29.1. With only the radiative loss of a perfect absorber with that gap, a film's efficiency would be 30.0%.", "Spin–orbit coupling, which is left out, narrows the least direct gap by 0.38 eV, and may move the onsets by as much. A solar cell's efficiency could be far from this one.", "The remaining notes are on the crystal's structure and ground state.", "The crystal lies 23 meV per atom above another structure of this formula, one from OQMD in space group Pnma."]}, "run_times": {"this_property": ["HSE06 single point with band energies (20 atoms, 24 k-points, bands at 3 k-points): 34 s on 32 vCPUs (Intel Xeon).", "r²SCAN+rVV10 single point with independent-particle optics (20 atoms, 30 k-points, 269 bands, k·p interpolation between the k-points): 50 s on 16 vCPUs (Intel Xeon).", "r²SCAN+rVV10 single point with independent-particle optics (20 atoms, 30 k-points, 1 k-point for the optics, 92 empty bands): 31 s on 16 vCPUs (Intel Xeon).", "Together these used 40 vCPU-minutes."]}}